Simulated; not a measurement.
{"formula": "CaAl2O4", "space_group": "P2_1/m", "property": "effective masses", "method": {"name": "r²SCAN without spin–orbit coupling or phonons, as the bare bands' conductivity masses, averaged over each edge's carriers at 300 K", "program": "The DFT code and BoltzTraP2 26.3.1", "known_error": "In our tests against HSE06 with spin–orbit coupling, r²SCAN's mean masses were 8% off for the electrons of 12 semiconductors and 13% off for the holes of nine, which were mostly too light."}, "notes": ["A carrier's mass is the harmonic mean over directions.", "The distance to the next band is the least at one k-point, among the states within 0.1 eV of the edge.", "Values are capped at 50 mₑ. A heavier mass is only rough, and the interpolation's noise can make it far too light.", "Coordinates of k are in the reciprocal axes of the conventional cell.", "The remaining notes are on the crystal's structure and ground state.", "The gap in r²SCAN is typically 20 to 30% too narrow, by our tests."], "caution": "Some of these results are doubtful; see the notes after them.", "values": {"electron_mass_mₑ": 1.4, "electron_masses_by_direction_mₑ": {"along a": 0.96, "along b": 1.0, "normal to the ab plane": 10}, "electron_density_of_states_mass_mₑ": 3.1, "effective_density_of_conduction_states_at_300_K_per_cm3": 1.4e+20, "conduction_bottom_at": "near k = (0, 0.26, 0)", "distance_to_the_next_conduction_band_eV": 0.63, "hole_mass_mₑ": 1.3, "hole_masses_by_direction_mₑ": {"along a": 0.57, "along b": 1.7, "normal to the ab plane": "over 50"}, "hole_density_of_states_mass_mₑ": 3.0, "effective_density_of_valence_states_at_300_K_per_cm3": 1.3e+20, "valence_top_at": "zone-boundary point k = (0, 0, 0.5)", "distance_to_the_next_valence_band_eV": 0.33}, "structure": {"cell": {"a": 5.559, "b": 3.761, "c": 7.052, "beta": 101.4}, "sites": [["Ca", "2e", 0.2313, 0.25, 0.4282], ["Al", "2e", 0.3464, 0.25, 0.8712], ["Al", "2e", 0.8442, 0.25, 0.8877], ["O", "2e", 0.0424, 0.25, 0.6969], ["O", "2e", 0.1433, 0.25, 0.0746], ["O", "2e", 0.5568, 0.25, 0.6934], ["O", "2e", 0.6421, 0.25, 0.0715]], "relaxed_in": "r²SCAN", "starting_structure": "a calculated one from the Materials Project"}, "ground_state": {"method": "r²SCAN", "program": "dft", "energy_above_hull_meV_per_atom": 0, "magnetic_order": "none"}, "notes_on_the_results": {"notes": ["Holes, whose edge lies at the zone-boundary point k = (0, 0, 0.5): 0.57 mₑ along a, 1.68 along b and 640 normal to the ab plane, with a harmonic mean of 1.27. Their density-of-states mass, with all bands and valleys, is 3.01 mₑ. At the edge's own wavevector, the next band lies 0.38 eV lower. Among the states within 0.1 eV of the edge, that vertical distance falls to about 0.33 eV.", "HSE06 puts the conduction bottom at Γ, so the electrons' masses may differ from these.", "HSE06 puts the valence top at Γ, so the holes' masses may differ from these."]}, "run_times": {"this_property": ["r²SCAN single point with band energies, 5 runs (14 atoms, 60 k-points): from 4 s (bands at 105 k-points) to 15 s (bands at 290 k-points) on 16 vCPUs (AMD EPYC), summing to 39 s.", "r²SCAN single point with band energies (14 atoms, 60 k-points, bands at 1 k-point): 3 s on 4 vCPUs (AMD EPYC).", "BoltzTraP2, band interpolation and Boltzmann transport (14 atoms, 5 bands, 611 irreducible k-points): 12 s on 4 vCPUs (AMD EPYC).", "Together these used 11 vCPU-minutes."]}}